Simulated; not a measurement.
{"film": "amorphous In–Ga–Zn oxide (In:Ga:Zn = 4:1:1)", "defect": "a proton", "series": "Protons in whole cells of amorphous In–Ga–Zn oxides, from film to film", "method": "Plane-wave PAW DFT in our DFT code, at the one k-point (¼, ¼, ¼) and at the film's own fixed lattice. r²SCAN found the structures, with the middle of a smooth cutoff at 330 eV in the searches and then at 540 eV. HSE06, DD-PBE0 and HISS are single points at those structures, at 510 eV. DD-PBE0 has 1/ε∞ = 0.257 of exact exchange, by the film's calculated ε∞, and HISS is a double range-separated hybrid. An even number of electrons was relaxed without spin, and then tested for a lower magnetic state in r²SCAN, but not in the hybrids. \"HSE06, relaxed\" has each structure converged again in HSE06. The search alone was at the k-point (½, ½, ½). A site is named by the metals about its O in the perfect film. The proton was relaxed from three starts on every O, and from more on the lower ones, with no anneal of the film. The hydride was relaxed in holes throughout the cell, and again about the lowest. A minimum or a hop wasn't kept if its atoms that move over 0.5 Å are 20 or more, and form a chain across the cell, and so join their own images. A glass can relax for good when it's disturbed. So at low or limiting minima the defect was undone and the film relaxed, and any gain of over 0.05 eV was added back there, and at each minimum that is nearer to that film than to the first. That test can miss a gain, so a low site may still owe some of its depth to one. It can also find a gain that a form hadn't taken, which puts that form too high. At −1, H was also searched throughout the cell as a hydroxyl beside two electrons that metals trap, mostly by drawing two metals together as the O between them made way. That search was at (¼, ¼, ¼), and passed over any form whose undoing left the glass itself lower. Each such form has its own correction for images. It had no hops, so how fast it arises is unknown. The table's energies are r²SCAN single points at 540 eV on the search's structures. An O's lowest minimum may also be one that the search for hops came upon, and the low sites were searched hardest. The cell's lowest were relaxed again at 540 eV. A linear fit of ours, of the hybrids' energies to interatomic distances, then picked any further minima of charge +1 that a hybrid might put under the lowest, and up to three of those were converged too. One was passed over if it lay in another relaxed film, or if its own or a neighbour's undoing showed a gain in r²SCAN, or by that fit one of over half its depth in a hybrid. No value is the fit's. A formation energy has the Fermi level at the same method's conduction edge, with the atoms at rest, counts O from ½O₂ and H from ½H₂, and has Kumagai and Oba's correction for a charge's images, as the mean over the cell's converged structures at that charge. The level is the Fermi level at which the lowest forms that were found at the two charges tie, wherever they lie in the cell. It's counted from that edge, so one in the gap is negative. Lengths, charges and harmonic wavenumbers are r²SCAN's. In, Ga and Zn count as bonded to O within 2.65, 2.35 and 2.5 Å, and to H within 2.45, 2.2 and 2.25. A bond to O is broken or made if it passes that by 0.15 Å on both sides.", "film's_making": "The film is modelled by 7 cubic, periodic and stoichiometric cells of 174 atoms, with no surface and no hydrogen of their own. A learned potential cooled each from a melt, at 10 K/ps from 1,900 to 700 K, at no pressure. 1 more of this film's cells was dropped for beginning to crystallise. r²SCAN relaxed the cells to zero pressure, though a cube keeps a shear stress of about 1 GPa, and aged them: it put a vacancy (neutral, and +2) or a proton at each O, or a hydride beside each metal atom, relaxed, undid that and relaxed again, and kept any form that was over 0.04 eV lower with no O–O or metal–metal bond. A wider search can still find lower ones. A sputtered or ALD film isn't made so, and its structure may differ.", "known_errors": "In six cells of different compositions, r²SCAN's search for the proton went on with more starts at every O and about 70% more hops, which lowered the lowest site in one, by 0.06 eV. An anneal by a learned potential, of 32 ps at up to 900 K, then led to a deeper site in two, by 0.12 and 0.18 eV (9 and 15% of the long-range barrier), or in all six, by up to 0.5, if changes that span the cell count. None of those cells was of lowered density. Some of a site's depth in a hybrid may be a gain of the film's that r²SCAN lacks. The remaining tests were of defects at single sites in such films. Forms in five compositions were relaxed again in cells eight times as large, in r²SCAN at the lower cutoff and with no new search. Some bare vacancies then gave their electrons to the band, and fell by 0.4 to 1.5 eV (30% of r²SCAN's gap or more), so the small cell can hold forms that a film wouldn't. They were all three neutral ones whose filled level lay within 0.3 eV of the conduction edge, three of 13 from there to 0.7, and seven of nine at +1 within 0.6, but none of 13 deeper forms. With electrons kept at the defect, 39 levels moved by 0.05 eV (root mean square; 4% of that gap), and 81 formation energies by 0.06, but 20 others, in which more than five atoms move over 0.5 Å, by 0.18 (15%). At the same structures, 16 r²SCAN levels differed in VASP by 0.04 eV, and 40 formation energies by 0.07 (root mean squares; 3 and 5% of the gap). From each method's conduction edge, 29 levels lay on average 0.57 eV higher in r²SCAN than in the RPA with G₀W₀'s edge, and 0.40 higher in HSE06 (19 and 14% of G₀W₀'s gap). DD-PBE0's and HISS's differed from the RPA's by 2 and 5% of it (root mean squares), though their gaps are 17% wider. Those tests were made before the hydroxyl was searched at −1. With about twice the starts its energy stayed within 0.05 eV at 17 of 24 sites, fell at six, by up to 0.3 eV (about 25% of r²SCAN's gap), and rose at one, by 0.4. A site then also starts from the whole cell's other minima, which lowered about one in eight, by a median of 0.3 eV and up to 1.2. Others may be missed by as much. In cells eight times as large, 20 forms with two electrons trapped beside one H were relaxed again too. Five of the nine whose filled level lay over r²SCAN's conduction edge or within 0.3 eV of it gave them to the band, but none of 11 deeper ones. With their electrons kept, their levels moved by 0.05 eV (root mean square; 3% of r²SCAN's gap). With the hydroxyl, 13 r²SCAN levels differed in VASP by 0.02 eV (2% of the gap), and 11 lay on average 0.57 eV over the RPA's, HSE06's 0.36 over, DD-PBE0's 0.04 under and HISS's 0.06 over (19, 12, 1 and 2% of G₀W₀'s gap). The correction for images puts its whole charge at the H, which by a model of two point charges lowers its level by about 0.02 eV.", "lab_check": "We found no measured thermodynamic level or formation energy of this defect in an amorphous film, so those and their trends with composition are unchecked. r²SCAN and HSE06 make H a shallow donor in crystalline ZnO, In₂O₃ and β-Ga₂O₃, as H or muonium is observed to be, while DD-PBE0 and HISS put its (+1/−1) level 0.3 eV under β-Ga₂O₃'s conduction edge. In dense amorphous InGaZnO₄ each method makes the lowest H⁺ stabler than the lowest H⁻ up to the conduction edge, in all eight cells, and in HSE06 no neutral atom was stable at any of 58 sites, as measured carriers and muons imply. A hydroxyl beside two trapped electrons, which was searched after that check, is stabler than the cell's lowest H⁺ at the edge in one of them in DD-PBE0 and HISS, and in none in r²SCAN or HSE06. With no bar set, H⁻'s filled level there (at the 50 or so sites where it stood out from the valence band) was on average 27% shallower in HSE06 than a measured state that grows with H but may be OH's, and 3 to 6% deeper in HISS and DD-PBE0. Five of hydrogen's harmonic wavenumbers in crystalline ZnO and In₂O₃ were 5.3% from measured ones in r²SCAN (root mean square, with the stretches' anharmonicity taken out), which just misses our bar of 5%. HSE06's gap of amorphous InGaZnO₄ is 21% under measured ones, and DD-PBE0's and HISS's are 8 to 9% over.", "cell": {"name": "cell 5", "atoms": "In48 Ga12 Zn12 O102", "side_Å": 13.17, "film's_density_g/cm³": 6.37, "defects_per_cm³": "4e+20"}, "table_in_r²SCAN": {"columns": "the O and its metals; and at its lowest minimum, H's distances to that O and to the next in Å, the furthest move of an atom of the film in Å, and the energy. Energies are in eV, over the table's lowest.", "rows": ["72 In2Ga 0.993 1.80 0.9 0.94", "73 In4 0.989 1.85 1.1 1.01", "74 In2Ga 0.981 1.96 1.9 0.43", "75 In4 1.005 1.61 0.5 0.86", "76 In3 0.968 2.47 0.2 0.59", "77 Ga2Zn2 0.971 2.08 0.7 0.77", "78 In3Zn 0.980 2.07 0.6 0.82", "79 In3Ga 0.973 2.19 2.0 0.33", "80 In3Zn 1.005 1.67 0.7 1.10", "81 In2GaZn 0.990 1.80 1.9 0.56", "82 In2Zn 1.030 1.58 2.0 0.11", "83 In2Ga 0.976 2.26 0.3 0.67", "84 In4 0.976 1.92 0.5 1.21", "85 In4Zn 0.981 2.00 0.2 1.49", "86 In2GaZn 0.988 1.71 1.2 0.77", "87 In3Zn 0.995 1.82 0.7 0.93", "88 In3 0.966 2.60 1.2 0.84", "89 In3Zn 1.000 1.75 0.4 1.29", "90 In2Zn 0.973 2.19 0.5 0.49", "91 In2Ga 0.982 2.19 0.9 0.93", "92 In2Zn 0.982 1.89 0.3 0.72", "93 In4 1.010 1.58 0.6 1.18", "94 In2Ga 0.981 2.03 0.4 0.68", "95 In3Ga 1.029 1.57 0.4 1.46", "96 In3Zn 1.001 1.74 0.4 1.08", "97 In2Ga2 1.013 1.62 0.5 1.40", "98 In2Zn2 0.991 1.81 0.7 0.59", "99 InGaZn 1.013 1.62 0.4 0.76", "100 In3Zn 0.980 1.95 1.1 0.98", "101 In3GaZn 1.011 1.65 1.6 0.66", "102 In4 0.993 1.78 0.5 1.39", "103 In3 0.982 1.89 0.3 1.03", "104 In2Zn2 0.977 2.19 1.7 0.70", "105 In3Zn2 0.973 1.99 0.3 0.52", "106 In2Ga 0.980 1.84 0.7 0.88", "107 In2Zn 0.977 1.96 1.1 0.12", "108 In3Zn 0.989 1.80 0.5 0.67", "109 In3Zn 0.970 2.20 0.6 0.95", "110 In2Ga 1.045 1.49 0.3 0.98", "111 In4Ga 1.043 1.42 1.2 1.24", "112 In3Zn 0.998 1.70 0.6 2.09", "113 In2GaZn 0.973 2.30 0.8 1.60", "114 In4 1.000 1.75 1.9 0.00", "115 In3Zn 0.987 1.86 0.5 1.53", "116 In4 0.981 1.93 0.6 0.86", "117 In4 1.012 1.66 0.4 1.25", "118 In3Zn 0.996 1.91 1.5 1.48", "119 InGa2Zn 0.981 1.97 0.9 1.58", "120 In3Zn 0.991 1.66 0.6 0.81", "121 In3Zn 1.002 1.67 0.5 1.20", "122 In2Ga 0.991 1.74 0.9 0.38", "123 In3Zn 0.976 2.12 0.8 0.66", "124 In4 0.984 1.94 0.7 0.87", "125 In2GaZn 1.013 1.63 0.5 1.00", "126 In2GaZn 1.033 1.49 1.2 0.62", "127 In3 0.983 2.02 0.2 0.48", "128 Ga2Zn 0.988 1.71 0.8 0.81", "129 In3Zn 0.974 2.17 0.8 0.44", "130 In4 0.988 1.98 0.3 1.49", "131 InGaZn 1.032 1.54 0.5 0.54", "132 In3 1.018 1.60 0.5 0.49", "133 In3Ga 0.978 2.01 0.5 1.14", "134 In4 0.965 2.25 0.5 0.88", "135 In3Ga 0.985 1.92 0.5 1.07", "136 InGaZn2 0.973 1.90 0.5 1.06", "137 In3Zn 0.993 1.75 0.3 0.42", "138 In3Zn 0.987 1.83 0.5 0.81", "139 In3 0.969 2.45 0.5 0.60", "140 In4 1.000 1.64 0.4 1.27", "141 In4 0.979 1.96 0.5 0.90", "142 In2GaZn 0.999 1.74 1.7 0.68", "144 In2Ga 1.012 1.62 1.1 0.83", "145 InGaZn 1.003 1.64 1.6 0.35", "146 In3 1.020 1.59 0.4 0.51", "147 In2GaZn 1.031 1.55 0.7 1.45", "148 In2Ga 0.996 1.80 0.4 0.88", "149 In3Ga 0.999 1.80 0.3 0.97", "150 In3Zn 0.985 1.92 0.6 1.18", "151 In2Ga 1.011 1.64 0.5 0.50", "152 In2Ga 1.031 1.53 0.2 0.60", "153 In4 1.031 1.58 0.7 0.73", "154 In2GaZn 0.970 2.42 0.5 1.10", "155 InZn3 0.971 2.28 0.8 0.74", "156 In4 1.029 1.47 0.8 1.05", "157 InGa2 0.997 1.73 0.6 0.72", "158 InGa2 0.975 2.10 0.3 1.29", "159 In3 0.982 2.08 0.3 0.74", "160 In4 0.972 2.33 0.6 0.79", "161 In2Ga 0.971 2.16 1.9 0.38", "162 In3Ga 0.979 2.13 0.8 0.60", "163 In2GaZn 1.023 1.52 0.8 0.97", "164 In3 0.988 2.01 0.6 0.63", "165 In4 0.996 1.84 0.4 1.14", "166 In3Ga 0.975 2.42 0.5 1.45", "167 InGaZn 0.994 1.78 0.6 0.80", "168 In2GaZn 0.984 1.75 0.7 0.88", "169 In2Ga 0.993 1.86 0.3 0.97", "170 In2Ga 0.972 2.35 0.3 0.81", "171 In3 0.973 2.16 0.3 0.67", "172 In2GaZn 0.977 2.17 0.8 1.22", "173 In3 0.976 2.11 0.4 0.48"], "mean_eV": 0.88, "standard_deviation_eV": 0.36, "mean_by_metals_eV": {"In2Zn": "0.36 at 4 sites", "InGaZn": "0.61 at 4 sites", "In3": "0.64 at 11 sites", "In2Ga": "0.72 at 15 sites", "In2GaZn": "0.99 at 11 sites", "In4": "0.99 at 17 sites", "In3Ga": "1.00 at 7 sites", "In3Zn": "1.02 at 18 sites"}}, "O_on_which_no_minimum_was_kept": {"In3Ga": 1}, "cell's_gap_eV": {"r²SCAN": 1.22, "HSE06": 2.22, "DD-PBE0": 2.98, "HISS": 3.11, "HSE06, relaxed": 2.3}, "lowest_at_charge_+1": [{"site": "O 114 (In4)", "its_metals_in_the_perfect_film_(and_how_many_O_each_has)": "In at 2.19 Å (6 O), In at 2.20 Å (5 O), In at 2.20 Å (6 O), In at 2.22 Å (6 O)", "hydrogen_is": "a hydroxyl", "hydrogen": [{"nearest_O_Å": 1.0, "next_O_Å": 1.75, "between_those_O_Å": 2.73, "nearest_O's_metals": "In at 2.16 Å (5 O), In at 2.22 Å (6 O), In at 2.23 Å (6 O)", "Bader_charge_e": 0.63}], "H's_wavenumbers_cm⁻¹": [3056, 1078, 998], "film's_change": {"furthest_move": "In by 1.95 Å", "move_over_0.5_Å": "4 In and 8 O", "bonds_broken": "8 In–O and 1 Ga–O", "bonds_made": "8 In–O and 1 Ga–O"}, "atoms_within_3.5_Å_xyz": "H 0.00 0.00 0.00; O -0.02 1.00 -0.04; O -0.26 -1.70 0.31; In -0.86 1.62 1.86; O -2.04 -0.17 -1.73; In -0.81 1.73 -1.99; O 0.20 0.04 2.84; Zn -0.03 -1.83 2.22; In 1.76 2.32 0.10; In -2.30 -1.83 -0.07; O 0.57 0.40 -2.93; In 1.46 -2.63 -0.40; O 2.27 -1.51 1.41; O -2.83 -0.34 1.37; O 2.99 1.09 -1.04; Zn 3.44 -0.27 0.35", "formation_energy_eV": {"r²SCAN": -1.5, "HSE06": -1.2, "DD-PBE0": -0.87, "HISS": -0.72, "HSE06, relaxed": -1.23}, "notes": ["Converging it again in HSE06 moved an atom by 0.6 Å, to the same structure as another site, so the two count once in relaxed HSE06.", "Here or in a minimum beside it the film itself has relaxed for good, for which 0.07 eV, from the search, was added to every method's energy."]}, {"site": "O 114 (In4)", "its_metals_in_the_perfect_film_(and_how_many_O_each_has)": "In at 2.19 Å (6 O), In at 2.20 Å (5 O), In at 2.20 Å (6 O), In at 2.22 Å (6 O)", "hydrogen_is": "a hydroxyl", "hydrogen": [{"nearest_O_Å": 1.004, "next_O_Å": 1.7, "between_those_O_Å": 2.69, "nearest_O's_metals": "In at 2.16 Å (5 O), In at 2.22 Å (6 O), In at 2.23 Å (6 O)", "Bader_charge_e": 0.63}], "H's_wavenumbers_cm⁻¹": [2961, 1106, 1020], "film's_change": {"furthest_move": "In by 1.95 Å", "move_over_0.5_Å": "4 In and 10 O", "bonds_broken": "10 In–O and 1 Ga–O", "bonds_made": "8 In–O and 1 Ga–O"}, "atoms_within_3.5_Å_xyz": "H 0.00 0.00 0.00; O -0.01 1.00 -0.03; O -0.24 -1.66 0.28; In -0.84 1.63 1.87; O -2.02 -0.16 -1.74; In -0.79 1.74 -1.99; Zn 0.05 -1.81 2.19; O 0.21 0.05 2.90; In 1.76 2.33 0.11; In -2.29 -1.82 -0.09; O 0.53 0.32 -2.92; In 1.49 -2.60 -0.42; O 2.26 -1.52 1.37; O -2.83 -0.35 1.36; O 2.98 1.10 -1.05; Zn 3.44 -0.25 0.35", "formation_energy_eV": {"r²SCAN": -1.49, "HSE06": -1.28, "DD-PBE0": -0.95, "HISS": -0.86, "HSE06, relaxed": -1.23}, "notes": ["Here or in a minimum beside it the film itself has relaxed for good, for which 0.07 eV, from the search, was added to every method's energy."]}, {"site": "O 107 (In2Zn)", "its_metals_in_the_perfect_film_(and_how_many_O_each_has)": "Zn at 1.98 Å (4 O), In at 2.05 Å (6 O), In at 2.13 Å (5 O)", "hydrogen_is": "a hydroxyl", "hydrogen": [{"nearest_O_Å": 0.977, "next_O_Å": 1.96, "between_those_O_Å": 2.87, "nearest_O's_metals": "In at 2.09 Å (6 O), In at 2.20 Å (5 O)", "Bader_charge_e": 0.6}], "H's_wavenumbers_cm⁻¹": [3504, 1024, 670], "film's_change": {"furthest_move": "O by 1.11 Å", "move_over_0.5_Å": "2 O and 1 Zn", "bonds_broken": "2 In–O, 1 Ga–O and 1 Zn–O", "bonds_made": "1 In–O and 1 Zn–O"}, "atoms_within_3.5_Å_xyz": "H 0.00 0.00 0.00; O -0.15 0.31 0.92; O 0.93 -0.05 -1.72; Zn 1.66 1.59 -0.96; In 1.72 -0.22 1.95; In -2.13 0.19 1.55; O 1.39 -2.07 1.08; O 2.32 1.49 0.88; O 0.45 3.10 -0.45; O -3.02 -0.97 -0.16; In -0.57 0.28 -3.18; O -1.99 1.53 -2.25; In 1.70 -1.95 -2.18; Zn -1.53 2.95 -0.68; O -1.09 -1.72 -2.74; O -2.89 1.81 0.44; O -1.78 -1.63 2.49", "formation_energy_eV": {"r²SCAN": -1.37, "HSE06": -1.28, "DD-PBE0": -0.96, "HISS": -1.03, "HSE06, relaxed": -1.24}, "notes": ["Here or in a minimum beside it the film itself has relaxed for good, for which 0.05 eV, from the search, was added to every method's energy."]}], "lowest_H⁻_at_charge_−1,_from_166_starts": [{"hydrogen_is": "H on metal", "hydrogen": [{"nearest_O_Å": 2.688, "its_metals": "In at 1.88 Å (5 O), In at 1.99 Å (5 O)", "Bader_charge_e": -0.44}], "H's_wavenumbers_cm⁻¹": [1404, 741, 656], "film's_change": {"furthest_move": "In by 0.24 Å"}, "atoms_within_3.5_Å_xyz": "H 0.00 0.00 0.00; In 1.02 0.53 -1.49; In -1.07 0.40 1.63; O 0.52 1.88 1.85; O -2.60 1.10 0.15; O -0.25 -1.38 2.47; O -0.88 0.79 -2.61; O 0.56 2.64 -1.11; O 0.02 -2.99 -0.20; O 0.49 -1.40 -2.64; O 2.98 0.30 -0.62; In -1.61 2.26 -1.39; O -2.40 -1.50 -1.49; Ga -1.39 -0.97 -2.98; Ga -1.76 -2.96 -0.55", "formation_energy_eV": {"r²SCAN": 0.63, "HSE06": 0.55, "DD-PBE0": 0.21, "HISS": 0.18, "HSE06, relaxed": 0.52}}, {"hydrogen_is": "H on metal", "hydrogen": [{"nearest_O_Å": 2.685, "its_metals": "In at 1.85 Å (4 O), In at 2.08 Å (5 O)", "Bader_charge_e": -0.46}], "H's_wavenumbers_cm⁻¹": [1393, 840, 641], "film's_change": {"furthest_move": "O by 0.82 Å", "move_over_0.5_Å": "2 O", "bonds_broken": "2 In–O and 1 Ga–O", "bonds_made": "1 In–O"}, "atoms_within_3.5_Å_xyz": "H 0.00 0.00 0.00; In 1.27 -1.23 0.54; In -1.15 1.21 1.25; O 0.62 1.26 2.29; O 0.03 -2.72 -0.41; O -2.76 0.56 0.15; Zn -1.37 -2.09 -1.62; O 2.93 0.12 0.65; O -1.21 2.74 -0.43; In -2.16 1.36 -1.75; O -1.86 -0.70 2.40; O 1.75 2.44 -0.84; O -0.32 1.22 -3.00; O 1.00 -1.78 2.59; In 2.22 2.17 1.29; O 2.34 -0.54 -2.37", "formation_energy_eV": {"r²SCAN": 0.83, "HSE06": 0.78, "DD-PBE0": 0.44, "HISS": 0.37, "HSE06, relaxed": 0.74}}], "level_(+1/−1)_with_H⁻_alone_at_−1,_from_the_conduction_edge_eV": {"r²SCAN": 1.07, "HSE06": 0.92, "DD-PBE0": 0.59, "HISS": 0.6, "HSE06, relaxed": 0.88}, "methods_agree_on_its_sign": true, "lowest_hydroxyls_beside_two_trapped_electrons_at_charge_−1,_from_372_starts": [{"hydrogen_is": "a hydroxyl", "hydrogen": [{"nearest_O_Å": 0.974, "next_O_Å": 2.1, "between_those_O_Å": 3.06, "nearest_O's_metals": "In at 2.11 Å (5 O), In at 2.13 Å (6 O)", "Bader_charge_e": 0.59}], "trapped_electrons": {"of_the_highest_filled_level": "In with 4 O has 20% (and gains 0.65 e), Ga with 4 O has 10% (and gains 0.35 e)", "closest_of_those_metals": "In–Ga at 2.78 Å, against 3.04 in the perfect film"}, "H's_wavenumbers_cm⁻¹": [3573, 1051, 543], "film's_change": {"furthest_move": "O by 2.09 Å", "move_over_0.5_Å": "3 O and 1 In", "bonds_broken": "4 In–O and 1 Ga–O", "bonds_made": "2 In–O"}, "atoms_within_3.5_Å_xyz": "H 0.00 0.00 0.00; O -0.77 0.21 -0.56; O 1.58 -0.06 1.38; O 1.92 0.38 -1.61; In -2.49 0.17 0.64; In -0.02 0.68 -2.51; O -1.51 -1.45 1.59; In 0.20 -1.08 2.77; Zn 2.47 -1.69 0.53; In 2.81 1.28 0.02; Zn -0.55 -3.12 0.68; O 1.53 -2.92 -0.57; O -0.61 2.70 -1.90; Ga 0.57 2.27 2.41; In -0.90 3.28 0.28; O -1.10 -3.04 -1.13", "formation_energy_eV": {"r²SCAN": 0.49, "HSE06": 0.42, "DD-PBE0": 0.12, "HISS": 0.36, "HSE06, relaxed": 0.31}, "notes": ["Here, in r²SCAN, the highest filled level lies over the conduction edge or within 0.3 eV of it, so in a larger cell the band may take its electrons.", "The film doesn't go back once this form is undone, but in r²SCAN stays 0.27 eV over where it began, which could hide a gain of its own."]}, {"hydrogen_is": "a hydroxyl", "hydrogen": [{"nearest_O_Å": 0.99, "next_O_Å": 1.67, "between_those_O_Å": 2.65, "nearest_O's_metals": "In at 2.08 Å (5 O), In at 2.12 Å (6 O)", "Bader_charge_e": 0.62}], "trapped_electrons": {"of_the_highest_filled_level": "Ga with 3 O has 20% (and gains 0.61 e), In with 4 O has 18% (and gains 0.55 e)", "closest_of_those_metals": "Ga–In at 2.78 Å, against 3.70 in the perfect film"}, "H's_wavenumbers_cm⁻¹": [3176, 1220, 810], "film's_change": {"furthest_move": "O by 2.69 Å", "move_over_0.5_Å": "1 O and 1 Ga", "bonds_broken": "2 In–O and 1 Ga–O", "bonds_made": "1 In–O"}, "atoms_within_3.5_Å_xyz": "H 0.00 0.00 0.00; O 0.00 0.99 0.07; O -0.01 -1.66 -0.15; In 1.30 1.73 -1.37; O 0.40 0.08 -2.56; Ga -1.81 -1.79 -0.51; In -1.07 1.58 1.80; O -0.24 -0.25 2.60; Zn 0.65 -1.92 1.69; O -2.46 -0.31 -1.38; In 1.52 -1.91 -1.59; Ga -1.47 0.67 -2.63; O 2.59 -1.82 0.53; O -2.64 2.27 0.29", "formation_energy_eV": {"r²SCAN": 0.58, "HSE06": 0.37, "DD-PBE0": 0.04, "HISS": 0.07, "HSE06, relaxed": 0.33}, "notes": ["The film doesn't go back once this form is undone, but in r²SCAN stays 0.53 eV over where it began, which could hide a gain of its own."]}, {"hydrogen_is": "a hydroxyl", "hydrogen": [{"nearest_O_Å": 0.979, "next_O_Å": 1.89, "between_those_O_Å": 2.86, "nearest_O's_metals": "Zn at 1.93 Å (4 O), In at 2.14 Å (5 O)", "Bader_charge_e": 0.59}], "trapped_electrons": {"of_the_highest_filled_level": "In with 3 O has 29% (and gains 0.84 e)"}, "H's_wavenumbers_cm⁻¹": [3440, 1040, 805], "film's_change": {"furthest_move": "O by 1.52 Å", "move_over_0.5_Å": "3 O", "bonds_broken": "2 In–O", "bonds_made": "1 In–O"}, "atoms_within_3.5_Å_xyz": "H 0.00 0.00 0.00; O -0.76 0.55 0.30; O 1.42 -0.94 -0.82; Zn -0.96 0.50 2.22; In -2.42 -0.47 -0.58; O -1.24 -0.67 -2.32; In 0.62 0.45 -2.64; In 2.24 -1.15 1.12; In -0.48 -2.75 0.77; O 2.68 0.92 1.18; O 1.74 1.96 -1.75; Ga 2.29 2.19 -0.05", "formation_energy_eV": {"r²SCAN": 0.69, "HSE06": 0.57, "DD-PBE0": 0.26, "HISS": 0.5, "HSE06, relaxed": 0.51}, "notes": ["Here, in r²SCAN and HSE06, the highest filled level lies over the conduction edge or within 0.3 eV of it, so in a larger cell the band may take its electrons."]}], "that_level_with_the_lower_of_H⁻_and_a_hydroxyl_beside_two_trapped_electrons_eV": {"r²SCAN": 0.99, "HSE06": 0.82, "DD-PBE0": 0.5, "HISS": 0.55, "HSE06, relaxed": 0.78}, "methods_agree_on_that_one's_sign": true, "note_on_it": "In r²SCAN it rests on a shallow trap, whose electrons the band may take in a larger cell.", "notes": ["The defect was undone at 36 minima of charge +1, and gains of up to 0.07 eV were added back at 26 of all 297."], "run_times": ["rough r²SCAN relaxations of a search, in our DFT code, 179 runs (174 to 175 atoms): 145 to 2,664 s each on 4 vCPUs (AMD EPYC, Intel Xeon).", "r²SCAN single points at the search's sites, with the search for lower states, in our DFT code, 5 runs (175 atoms): 32 to 134 s each on one H200.", "r²SCAN relaxation and single point, in our DFT code, 10 runs (174 to 175 atoms): 14 to 19 s each on one H200.", "single points in HSE06, DD-PBE0, HISS, with the search for lower states, in our DFT code, 20 runs (174 to 175 atoms): 40 to 57 s each on one H200.", "HSE06 relaxation and single point, in our DFT code, 10 runs (174 to 175 atoms): 22 to 34 s each on one H200.", "rough r²SCAN relaxations of a search, in our DFT code (174 atoms): 53 s on 8 vCPUs (AMD EPYC).", "single points in r²SCAN, HSE06, DD-PBE0, HISS, with the search for lower states, in our DFT code (174 atoms): 136 s on one H200.", "single points in HSE06, with the search for lower states, in our DFT code (174 atoms): 39 s on one H200.", "the whole cell's rough r²SCAN force constants, by finite differences, in our DFT code, 17 runs (175 atoms): 134 to 221 s each on one H200.", "r²SCAN saddle search and single point, in our DFT code, 10 runs (175 atoms): 15 to 31 s each on one H200.", "HSE06 saddle search and single point, in our DFT code, 10 runs (175 atoms): 31 to 44 s each on one H200.", "the molecule H₂ in each method, in our DFT code (2 atoms): 136 s on one H200.", "r²SCAN saddle search and single point, in our DFT code, 3 runs (175 atoms): 266 to 271 s each on 8 vCPUs (AMD EPYC).", "single points in HSE06, DD-PBE0, HISS, with the search for lower states, in our DFT code, 3 runs (175 atoms): 48 to 58 s each on one H100.", "HSE06 saddle search and single point, in our DFT code, 3 runs (175 atoms): 33 to 41 s each on one H100.", "the whole cell's rough r²SCAN force constants, by finite differences, in our DFT code, 3 runs (175 atoms): 151 to 177 s each on one H100.", "r²SCAN force constants by finite differences, in our DFT code, 9 runs (175 atoms): 11 to 22 s each on one H200.", "r²SCAN relaxation and single point, in our DFT code, 5 runs (174 to 175 atoms): 208 to 691 s each on 8 vCPUs (AMD EPYC, Intel Xeon).", "single points in HSE06, DD-PBE0, HISS, with the search for lower states, in our DFT code, 3 runs (175 atoms): 947 to 979 s each on 16 vCPUs (AMD EPYC).", "HSE06 relaxation and single point, in our DFT code, 3 runs (175 atoms): 567 to 608 s each on 16 vCPUs (AMD EPYC).", "r²SCAN force constants by finite differences, in our DFT code, 3 runs (175 atoms): 1,149 to 1,376 s each on 8 vCPUs (Intel Xeon)."]}